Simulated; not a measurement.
{"formula": "Ag3TcBr2F6", "space_group": "C2/m", "property": "Bader charges", "method": {"name": "r²SCAN, with Bader's analysis of the density", "program": "our DFT code", "known_error": "In our tests on over 100 crystals, our DFT code's and VASP's mean charges of an element differed by 0.01 e in the median, and by about 0.3 e at most, in perchlorates, where our DFT code's match a calculation with all the electrons."}, "notes": ["Sites are numbered by element in the order of the structure's list, and are given only where an element's atoms differ by 0.05 e or more.", "A Bader charge is not an oxidation state: in a salt it's usually smaller, and in an alloy it also counts how the atoms share the space.", "Our own script averages the atoms' charges, and gives any maximum of the density on a bond between two like atoms of a non-metal or metalloid to those atoms.", "Electrons between the atoms, as in an electride, count as an atom's unless the density has a maximum there.", "The remaining notes are on the crystal's structure and ground state.", "Without a U, r²SCAN can turn an insulating oxide or halide with moments into a metal.", "r²SCAN can give a metal moments that are too large, or that the real one lacks, and can choose the wrong order."], "values": {"mean_charges_e": {"Ag": 0.71, "Tc": 2.53, "Br": -0.36, "F": -0.66}, "charges_of_unlike_sites_e": {"Ag1": 0.77, "Ag2": 0.68}, "mean_basin_volumes_Å3": {"Ag": 19.9, "Tc": 10.0, "Br": 29.8, "F": 14.3}}, "structure": {"cell": {"a": 13.344, "b": 6.706, "c": 4.805, "beta": 88.8}, "sites": [["Ag", "2a", 0, 0, 0], ["Ag", "4f", 0.25, 0.25, 0.5], ["Tc", "2d", 0, 0.5, 0.5], ["Br", "4i", 0.1887, 0, 0.1382], ["F", "4i", 0.3811, 0, 0.7245], ["F", "8j", 0.0626, 0.2946, 0.7141]], "relaxed_in": "r²SCAN", "starting_structure": "a calculated one from the Alexandria database"}, "ground_state": {"method": "r²SCAN", "program": "our DFT code", "energy_above_hull_meV_per_atom": 0, "magnetic_order": "ferromagnetic"}, "notes_on_the_results": {"notes": ["The remaining notes are on the crystal's structure and ground state.", "The ground state's Fermi level lies about 0.5 eV below a gap of about 1.5 eV, with 1 hole between them for every 12 atoms."]}, "run_times": {"this_property": ["Our DFT code, r²SCAN single point with Bader charges (12 atoms, 480 k-points, spin-polarised): 87 s on 16 vCPUs (Intel Xeon)."]}}